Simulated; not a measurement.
{"formula": "Ba2WS5", "space_group": "I4mm", "property": "electric field gradients and quadrupole couplings", "method": {"name": "r²SCAN+rVV10", "program": "dft", "known_error": "In our tests on 74 crystals, 83 quadrupole couplings of various elements lay typically 10% from the measured ones, and within 25% four times in five, though small ones can be far off."}, "notes": ["The gradients are for atoms at rest. Vzz is the tensor's principal value of largest size. A coupling is the size of eQVzz/h, for the isotope's tabulated quadrupole moment Q (Stone, IAEA, INDC(NDS)-0833, 2021). A site's number counts its element's sites in the structure's order.", "Spin–orbit coupling is left out, which can move the gradients at and beside W. In our tests it moved some heavy elements' by next to nothing, and Bi's in Bi₂Se₃ by over half.", "We haven't compared a gradient at W with measurement, so the known error doesn't cover it."], "caution": "The crystal's structure or ground state is in some doubt; see the notes after the results.", "values": {"sites": {"Ba": {"Vzz_1e21_V_per_m2": 1.96, "asymmetry": 0.68, "isotope": "137Ba", "quadrupole_coupling_size_MHz": 11.2, "highest_NQR_line_MHz": 5.99}, "W": {"Vzz_1e21_V_per_m2": 24.3, "asymmetry": 0.0}, "S1": {"Vzz_1e21_V_per_m2": -3.06, "asymmetry": 0.0, "Vzz_axis": "along c (towards a neighbouring W)", "isotope": "33S", "quadrupole_coupling_size_MHz": 5.14, "highest_NQR_line_MHz": 2.57}, "S2": {"Vzz_1e21_V_per_m2": 4.64, "asymmetry": 0.56, "Vzz_axis": "at 21° to its shortest bond (to W)", "isotope": "33S", "quadrupole_coupling_size_MHz": 7.78, "highest_NQR_line_MHz": 4.09}}}, "structure": {"cell": {"a": 7.129, "c": 8.515}, "sites": [["Ba", "4b", 0, 0.5, 0], ["W", "2a", 0, 0, 0.1951], ["S", "2a", 0, 0, 0.9451], ["S", "8c", 0.227, 0.227, 0.2582]], "relaxed_in": "r²SCAN+rVV10", "starting_structure": "a calculated one from the Alexandria database"}, "ground_state": {"method": "r²SCAN+rVV10", "program": "dft", "energy_above_hull_meV_per_atom": 57, "magnetic_order": "none"}, "notes_on_the_results": {"notes": ["By Löwdin's projections, S1's p orbital along the axis of Vzz holds 1.39 electrons, and the two across it 1.44 each on average; S2's p orbital along the axis of Vzz holds 1.46 electrons, and the two across it 1.60 each on average. These counts move charge from anions to cations, so they compare only between sites with like neighbours, and to about 0.03 electron. In our tests an imbalance of under 0.2 electron followed the gradient poorly.", "The remaining notes are on the crystal's structure and ground state.", "At its size, the gap in r²SCAN+rVV10 is typically 20 to 40% too narrow, by our tests, and can be under half the real one."]}, "run_times": {"this_property": ["r²SCAN+rVV10 single point with electric field gradients (8 atoms, 192 k-points): 13 s on 4 vCPUs (AMD EPYC).", "r²SCAN+rVV10 single point (8 atoms, 192 k-points): 16 s on 4 vCPUs (AMD EPYC).", "Together these used 1.9 vCPU-minutes."]}}